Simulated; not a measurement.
{"material": "amorphous SiO₂/largely crystalline HfO₂ with an oxide layer of 75% Ba and 25% Pb", "family": "dipole layers between amorphous silica and largely crystalline hafnia", "design": {"dopant": "Pb", "codopant": "Ba", "share": 75}, "added_cations_1e14_per_cm2": {"Ba": 5.44, "Pb": 1.81}, "method": "Learned potentials made this structure. NEP89 quenched the two films, and PET-MAD relaxed them, and then, with every mass set to 25 u, melted the middle of the stack at 5000 K, held it at 3200 K for 4.5 ps, cooled it to 1400 K in 9 ps and then to 100 K, and relaxed it. r²SCAN at 500 eV (PAW, Γ point, dipole correction) then relaxed it for up to 12 steps, towards 0.12 eV/Å. Atoms tagged 0 stayed where the potentials put them, and those tagged 2 moved as one body. The undoped stacks' and crystalline oxides' values were calculated beforehand in the DFT code, with the same PAW files. A threshold shift is the vacuum step of a blank, which is the same stack with a layer of HfO₂, less this stack's.", "check_against_measurements": "This method missed its check: for six elements, differences between mean shifts were 0.32 V off, where 0.25 was allowed and predicting no change gives 0.44. That supports a large change's direction, and not its size. The other quantities are unchecked. No measured shift was compared for Ba. No measured shift was compared for Pb.", "limits": "There is no silicon channel, gate metal or fixed charge, and the layer was put at the interface by hand. The potentials have no explicit long-range electrostatics. PET-MAD's energies favour large dipoles more than r²SCAN's do, so it probably exaggerates differences between layers. The slab's free faces can set its gap. The melt's height is fixed by an assumed volume for each oxide, which the added thickness mostly repeats.", "note": "This is one small glass. Its step scatters from glass to glass by 0.6 to 1.2 V, depending on the layer, so only the mean of many is a prediction. A state's shares are as the DFT code divides it among the atoms, and another division would give other shares.", "zero_of_the_shifts": "The blank only adds HfO₂ to HfO₂, which should shift nothing, yet its vacuum step lies 0.26 ± 0.05 V from that of the stack with no layer, for an unknown cause. So the zero of these shifts is unsure by about that much, and those from the blank were mostly more negative than the measured ones.", "threshold_shift_of_all_cells_V": {"mean": -1.368, "standard_error": 0.085, "cells": 128, "mean_from_the_stack_with_no_layer": -1.103}, "r2SCAN": {"vacuum_step_hafnia_less_silica_eV": 1.094, "slab_gap_eV": 2.867, "highest_filled_state_shares": {"O": 0.82, "Si": 0.0, "Hf": 0.04, "Ba": 0.01, "Pb": 0.14}, "lowest_empty_state_shares": {"O": 0.69, "Si": 0.3, "Hf": 0.0, "Ba": 0.01, "Pb": 0.0}, "threshold_shift_V": -2.885, "largest_force_left_eV_per_angstrom": 0.103, "dopants": {"Ba": {"effective_coordination_number": 4.93, "oxygen_bond_angstrom": 2.644, "share_of_its_oxygens_on_Si": 0.44, "share_of_its_oxygens_on_Hf": 0.6}, "Pb": {"effective_coordination_number": 3.38, "oxygen_bond_angstrom": 2.341, "share_of_its_oxygens_on_Si": 0.0, "share_of_its_oxygens_on_Hf": 1.0}}, "Si_O_Si_bridges": 45, "oxygens_on_one_Si": 6, "O_O_bonds": 0}, "structure_from_the_learned_potentials": {"cell_angstrom": [10.5, 10.5, 30.0], "elements": "O O Si O Si O Si O O O O Si O Si O O Si O O O O O O Si O O O O Si O O O Si Si Si O O Si O O Si O Si O O Si Si O O Si O Si Si O Si Si O O O O O O O O O O O Si O O Si Si Hf O O Hf O Hf Hf O O O O O O Hf O Hf O O O O O Hf Hf O Hf Hf O O Hf Hf O O Hf Hf Hf O O Hf O Hf O O O O O O Hf Hf O O O Hf O Hf O O O O O O O O O O O O Hf O O O Hf Hf O Ba Pb O Ba O O O O Pb O Ba O Ba Ba Ba", "tags": "1110001100010010101011111100111101111010010011000101000010111001101101012222221122122222112122221221112112112121112222121212112111211111211211211111111111111111", "positions_angstrom": [[6.48, 4.905, 13.227], [3.294, 8.106, 11.375], [0.206, 5.432, 11.993], [10.055, 2.446, 9.168], [4.059, 4.326, 6.218], [10.076, 6.903, 8.01], [2.443, 6.867, 10.827], [3.087, 0.341, 12.69], [9.13, 8.247, 6.131], [6.52, 6.773, 7.973], [8.006, 0.011, 6.063], [4.597, 0.595, 12.057], [5.602, 4.932, 6.152], [1.937, 6.441, 5.91], [1.25, 7.451, 9.945], [5.473, 0.71, 6.8], [4.915, 8.18, 11.609], [7.048, 4.171, 8.205], [8.169, 7.972, 9.922], [9.766, 10.467, 7.916], [9.049, 0.33, 10.376], [5.608, 7.893, 10.168], [4.373, 0.929, 10.443], [3.096, 1.586, 9.682], [5.325, 4.246, 9.995], [9.733, 6.692, 11.763], [3.003, 5.303, 5.372], [2.064, 6.485, 7.535], [1.704, 1.035, 12.214], [6.745, 7.004, 14.937], [3.054, 3.212, 9.913], [3.355, 5.813, 10.026], [3.913, 1.186, 6.644], [8.252, 6.922, 11.148], [6.939, 4.313, 9.805], [0.684, 8.522, 15.751], [1.744, 6.022, 12.04], [9.46, 9.825, 6.426], [7.468, 7.375, 12.484], [7.665, 1.368, 8.258], [1.809, 9.397, 6.167], [7.522, 5.644, 10.486], [6.841, 5.403, 7.149], [6.835, 9.361, 8.176], [0.42, 0.069, 12.427], [9.546, 3.134, 10.559], [6.793, 7.977, 9.032], [0.389, 10.054, 5.642], [3.007, 0.001, 5.935], [6.468, 6.47, 13.462], [3.948, 2.685, 5.926], [3.846, 4.465, 9.286], [1.074, 7.456, 8.37], [0.328, 6.162, 5.605], [9.141, 1.09, 8.932], [9.542, 6.713, 6.483], [2.322, 4.424, 14.623], [3.537, 4.511, 7.699], [8.363, 0.212, 13.015], [5.322, 9.633, 12.156], [10.413, 4.48, 10.711], [3.166, 1.264, 8.09], [1.465, 8.93, 7.73], [5.02, 7.033, 12.792], [5.316, 1.799, 12.778], [2.218, 7.992, 5.405], [1.797, 1.173, 10.569], [9.431, 0.597, 11.94], [8.254, 5.712, 6.37], [9.699, 2.251, 11.908], [6.946, 0.243, 7.306], [1.032, 3.565, 14.172], [9.941, 8.904, 24.191], [2.937, 2.406, 22.622], [8.186, 4.81, 24.617], [8.19, 0.996, 23.102], [9.935, 2.408, 22.619], [4.688, 0.996, 23.105], [6.871, 5.125, 20.128], [8.057, 3.478, 20.585], [2.937, 7.654, 22.606], [1.189, 10.048, 24.623], [8.005, 8.889, 20.275], [8.192, 10.052, 24.623], [9.939, 5.127, 22.803], [6.44, 8.905, 24.195], [6.438, 10.381, 22.813], [1.19, 6.242, 23.085], [5.587, 4.879, 16.658], [8.143, 6.415, 20.991], [4.686, 10.052, 24.628], [2.208, 9.063, 18.396], [9.944, 7.654, 22.603], [2.939, 3.66, 24.204], [6.438, 3.663, 24.199], [8.187, 2.366, 24.574], [3.009, 2.485, 20.469], [9.937, 3.661, 24.201], [9.94, 10.381, 22.807], [8.244, 3.041, 16.255], [6.626, 3.312, 17.402], [8.102, 10.016, 18.499], [4.69, 2.364, 24.579], [5.366, 1.956, 16.671], [6.087, 8.208, 20.554], [1.189, 0.995, 23.101], [6.066, 6.83, 16.953], [0.953, 9.052, 20.828], [1.189, 7.606, 24.561], [9.748, 2.154, 20.326], [1.189, 4.804, 24.619], [9.858, 7.938, 20.44], [0.363, 6.287, 20.003], [4.199, 8.88, 20.421], [6.439, 5.128, 22.797], [8.192, 7.612, 24.556], [6.434, 2.407, 22.618], [2.941, 5.125, 22.805], [2.556, 9.935, 20.127], [8.19, 6.245, 23.083], [9.117, 0.072, 16.634], [4.69, 4.809, 24.619], [9.963, 0.639, 18.949], [2.938, 8.903, 24.193], [1.252, 1.479, 20.947], [9.798, 1.938, 17.079], [1.184, 2.361, 24.576], [5.718, 3.464, 19.381], [6.197, 10.356, 19.374], [5.112, 6.215, 21.022], [6.441, 7.658, 22.604], [1.13, 1.007, 16.848], [9.716, 8.522, 18.437], [2.736, 4.01, 19.362], [4.265, 7.421, 16.74], [8.259, 0.96, 21.037], [4.692, 7.611, 24.556], [7.742, 5.106, 18.294], [6.562, 1.826, 20.31], [2.939, 10.379, 22.81], [0.213, 2.898, 15.342], [4.676, 1.398, 21.059], [4.689, 6.244, 23.084], [0.594, 9.651, 17.356], [7.9, 3.213, 10.496], [2.615, 7.271, 14.946], [4.916, 10.274, 17.443], [7.021, 8.855, 17.133], [8.692, 8.867, 14.826], [10.265, 3.223, 18.647], [7.686, 1.71, 18.483], [6.097, 6.991, 18.98], [1.645, 2.478, 13.012], [9.983, 5.402, 18.09], [10.499, 4.612, 13.35], [4.11, 4.03, 12.753], [3.086, 1.118, 19.039], [7.609, 2.622, 13.891], [3.087, 6.541, 19.391], [2.939, 2.9, 16.998]]}, "structure_after_r2SCAN": {"cell_angstrom": [10.5, 10.5, 30.0], "elements": "O O Si O Si O Si O O O O Si O Si O O Si O O O O O O Si O O O O Si O O O Si Si Si O O Si O O Si O Si O O Si Si O O Si O Si Si O Si Si O O O O O O O O O O O Si O O Si Si Hf O O Hf O Hf Hf O O O O O O Hf O Hf O O O O O Hf Hf O Hf Hf O O Hf Hf O O Hf Hf Hf O O Hf O Hf O O O O O O Hf Hf O O O Hf O Hf O O O O O O O O O O O O Hf O O O Hf Hf O Ba Pb O Ba O O O O Pb O Ba O Ba Ba Ba", "tags": "1110001100010010101011111100111101111010010011000101000010111001101101012222221122122222112122221221112112112121112222121212112111211111211211211111111111111111", "positions_angstrom": [[6.489, 4.888, 13.097], [3.276, 8.118, 11.319], [0.196, 5.424, 11.987], [10.055, 2.446, 9.168], [4.059, 4.326, 6.218], [10.076, 6.903, 8.01], [2.429, 6.86, 10.828], [3.089, 0.352, 12.653], [9.13, 8.247, 6.131], [6.52, 6.773, 7.973], [8.006, 0.011, 6.063], [4.607, 0.591, 12.04], [5.602, 4.932, 6.152], [1.937, 6.441, 5.91], [1.23, 7.437, 9.941], [5.473, 0.71, 6.8], [4.889, 8.176, 11.58], [7.048, 4.171, 8.205], [8.174, 7.98, 9.907], [9.766, 10.467, 7.916], [9.047, 0.319, 10.357], [5.591, 7.9, 10.137], [4.387, 0.924, 10.42], [3.104, 1.577, 9.682], [5.319, 4.254, 9.989], [9.721, 6.682, 11.749], [3.003, 5.303, 5.372], [2.064, 6.485, 7.535], [1.697, 1.014, 12.168], [6.65, 6.939, 14.88], [3.049, 3.201, 9.906], [3.329, 5.812, 10.006], [3.913, 1.186, 6.644], [8.246, 6.926, 11.133], [6.932, 4.314, 9.81], [0.614, 8.428, 15.673], [1.736, 6.008, 12.036], [9.46, 9.825, 6.426], [7.43, 7.374, 12.444], [7.665, 1.368, 8.258], [1.809, 9.397, 6.167], [7.532, 5.658, 10.436], [6.841, 5.403, 7.149], [6.835, 9.361, 8.176], [0.419, 0.045, 12.378], [9.547, 3.131, 10.56], [6.793, 7.977, 9.032], [0.389, 10.054, 5.642], [3.007, 0.001, 5.935], [6.426, 6.439, 13.395], [3.948, 2.685, 5.926], [3.837, 4.459, 9.299], [1.074, 7.456, 8.37], [0.328, 6.162, 5.605], [9.141, 1.09, 8.932], [9.542, 6.713, 6.483], [2.219, 4.321, 14.648], [3.537, 4.511, 7.699], [8.346, 0.182, 12.985], [5.307, 9.619, 12.136], [10.418, 4.476, 10.697], [3.166, 1.264, 8.09], [1.465, 8.93, 7.73], [4.982, 7.001, 12.727], [5.337, 1.789, 12.752], [2.218, 7.992, 5.405], [1.793, 1.136, 10.521], [9.424, 0.572, 11.929], [8.254, 5.712, 6.37], [9.689, 2.228, 11.889], [6.946, 0.243, 7.306], [0.95, 3.48, 14.12], [9.996, 8.729, 24.115], [2.992, 2.231, 22.546], [8.241, 4.635, 24.542], [8.244, 0.821, 23.026], [9.99, 2.234, 22.543], [4.743, 0.821, 23.03], [6.895, 4.981, 20.084], [8.105, 3.307, 20.498], [2.992, 7.479, 22.53], [1.244, 9.873, 24.547], [8.009, 8.712, 20.218], [8.247, 9.878, 24.547], [9.994, 4.952, 22.727], [6.494, 8.73, 24.119], [6.492, 10.206, 22.737], [1.245, 6.067, 23.01], [5.621, 4.733, 16.5], [8.211, 6.23, 20.912], [4.74, 9.877, 24.552], [2.189, 8.964, 18.289], [9.999, 7.48, 22.527], [2.994, 3.485, 24.128], [6.493, 3.488, 24.123], [8.242, 2.192, 24.499], [3.076, 2.304, 20.406], [9.992, 3.486, 24.125], [9.995, 10.206, 22.731], [8.18, 2.901, 16.203], [6.574, 3.174, 17.365], [8.08, 9.832, 18.437], [4.745, 2.19, 24.503], [5.265, 1.839, 16.685], [6.079, 8.069, 20.498], [1.244, 0.82, 23.025], [6.046, 6.686, 16.931], [0.978, 8.79, 20.717], [1.244, 7.431, 24.485], [9.79, 1.99, 20.268], [1.244, 4.629, 24.543], [9.836, 7.718, 20.347], [0.32, 6.087, 19.802], [4.181, 8.726, 20.305], [6.494, 4.953, 22.722], [8.246, 7.437, 24.481], [6.489, 2.232, 22.542], [2.996, 4.95, 22.729], [2.525, 9.78, 20.068], [8.244, 6.07, 23.008], [9.069, -0.072, 16.579], [4.745, 4.634, 24.543], [9.963, 0.486, 18.859], [2.993, 8.728, 24.117], [1.32, 1.24, 20.853], [9.729, 1.794, 17.015], [1.239, 2.186, 24.5], [5.742, 3.327, 19.348], [6.201, 10.176, 19.338], [5.152, 6.06, 20.948], [6.496, 7.482, 22.529], [1.072, 0.899, 16.746], [9.698, 8.371, 18.356], [2.779, 3.839, 19.329], [4.209, 7.184, 16.811], [8.311, 0.793, 20.948], [4.747, 7.436, 24.481], [7.736, 4.948, 18.221], [6.613, 1.676, 20.255], [2.994, 10.204, 22.734], [0.06, 2.721, 15.166], [4.735, 1.231, 20.984], [4.744, 6.068, 23.008], [0.558, 9.54, 17.296], [7.903, 3.219, 10.484], [2.53, 7.112, 15.061], [4.832, 10.181, 17.481], [7.013, 8.672, 17.073], [8.606, 8.784, 14.82], [10.272, 3.064, 18.556], [7.664, 1.535, 18.396], [6.142, 6.828, 18.934], [1.618, 2.478, 12.914], [9.95, 5.23, 17.942], [10.451, 4.594, 13.326], [4.098, 3.99, 12.881], [3.138, 0.957, 18.948], [7.658, 2.628, 13.853], [3.06, 6.402, 19.375], [2.845, 2.768, 16.967]]}, "run_times": ["melt and quench of 2 cells with the learned potential PET-MAD, 64 runs (160 atoms): 2,989 to 5,808 s each on 4 vCPUs (AMD EPYC, Intel Xeon).", "r²SCAN relaxation, 128 runs (160 atoms): 133 to 1,210 s each on 16 vCPUs (AMD EPYC, Intel Xeon).", "HSE06 single point, 4 runs (160 atoms): 426 to 1,100 s each on 16 vCPUs (AMD EPYC, Intel Xeon)."]}